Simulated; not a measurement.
{"formula": "SrLaCrO4", "space_group": "I4mm", "property": "lattice thermal conductivity", "of": {"temperature_K": 300}, "method": {"name": "the phonons' Boltzmann equation with three-phonon, four-phonon and isotope scattering but none by spins, and wave-like tunnelling between branches, on forces from r²SCAN+U", "program": "The DFT code, phono3py 4.13 and FourPhonon 1.3, with our own scripts for the force constants", "known_error": "In our test of r²SCAN near 300 K on 44 crystals that are bonded in three dimensions, it lay typically 13% above single crystals' measured values and 50% above polycrystals', and one in ten was off by a factor of 2. None of those was a metal or a magnet, or held hydrogen."}, "notes": ["The crystal is taken as perfectly ordered, and any mixing of its elements on one kind of site, as in a solid solution, would usually lower the conductivity, and greatly if their masses differ widely.", "The conductivity is a mean over directions, for the perfect lattice as it is at 0 K, whether or not that survives to this temperature.", "The force constants were fitted to the forces in 72 randomly displaced supercells, with Born charges found by perturbation theory with PBEsol+U, on the crystal as relaxed in that, with a U of 2.8 eV on Cr.", "The strongest bonds set the cubic forces' share, which says little of a loosely held atom.", "The carriers' medians are weighted by the heat that each mode carries, and that of the free path needn't be the product of the other two. These medians follow whichever modes still carry the heat, so more scattering can raise them.", "Branches are counted from the lowest at each wavevector.", "The phonons' mesh has 1,690 wavevectors, and a listed mode's share of the heat is that of all its equivalent wavevectors together. The modes nearest Γ also stand for the longer waves that the mesh misses, so their shares, and those of the lowest frequencies, depend on the mesh.", "Tunnelling between branches is in the conductivity, and is left out of the shares of the heat and of the medians.", "An element's sites are numbered in the order in which the structure lists them.", "The heat capacity and the diffusivity too are the vibrations' alone.", "Wavevectors q are in the reciprocal axes of the conventional cell.", "The remaining notes are on the crystal's structure and ground state.", "In our tests on oxides, the gap in r²SCAN with a U missed measured ones by 0.5 eV on average, and was about as often too wide as too narrow.", "r²SCAN+U can choose the wrong magnetic order, or give one to a crystal that really has none."], "values": {"conductivity_W_per_m_K": 6.0, "conductivity_by_axis_W_per_m_K": {"a": 6.0, "b": 6.0, "c": 5.9}, "isotopically_pure_conductivity_W_per_m_K": 6.0, "conductivity_in_100_nm_grains_W_per_m_K": 4.0, "conductivity_by_axis_within_one_100_nm_grain_W_per_m_K": {"a": 4.2, "b": 4.2, "c": 3.7}, "frequency_below_which_heat_is_carried_in_100_nm_grains_cm-1": {"50%": 103, "90%": 379}, "percent_of_heat_by_the_lowest_three_branches_in_100_nm_grains": 52, "lattice_thermal_diffusivity_mm2_per_s": 2.4, "isochoric_heat_capacity_MJ_per_m3_K": 2.54, "heat_carriers": {"median_free_path_nm": 36, "median_speed_km_per_s": 3.5, "median_lifetime_ps": 8.5, "percent_of_heat_capacity_that_carries_half_the_heat": 0.59}, "frequency_below_which_heat_is_carried_cm-1": {"50%": 65, "90%": 348}, "percent_of_heat_by_frequency_cm-1": {"0 to 50": 35, "50 to 100": 31, "100 to 150": 10, "150 to 200": 5, "200 to 250": 4, "250 to 300": 3, "300 to 350": 2, "350 to 400": 5, "over 400": 5}, "percent_of_heat_by_branch": {"1": 16, "2": 28, "3": 23, "4": 2, "5": 8, "6": 1, "7 to 21": 22}, "modes_that_carry_the_most_heat": [{"branch": 3, "at": "q = (1/13, 0, 0)", "equivalent_wavevectors": 4, "frequency_cm-1": 45, "speed_km_per_s": 6.6, "lifetime_ps": 37, "percent_of_heat": 6.1}, {"branch": 3, "at": "q = (1/13, 0, 1/5)", "equivalent_wavevectors": 8, "frequency_cm-1": 57, "speed_km_per_s": 6.5, "lifetime_ps": 23, "percent_of_heat": 5.7}, {"branch": 2, "at": "q = (1/13, 0, 0)", "equivalent_wavevectors": 4, "frequency_cm-1": 24, "speed_km_per_s": 3.6, "lifetime_ps": 81, "percent_of_heat": 4.0}, {"branch": 2, "at": "q = (1/13, 0, 1/5)", "equivalent_wavevectors": 8, "frequency_cm-1": 34, "speed_km_per_s": 3.9, "lifetime_ps": 35, "percent_of_heat": 3.0}, {"branch": 3, "at": "q = (0, 0, 1/5)", "equivalent_wavevectors": 2, "frequency_cm-1": 37, "speed_km_per_s": 6.9, "lifetime_ps": 42, "percent_of_heat": 2.8}, {"branch": 1, "at": "q = (0, 0, 1/5)", "equivalent_wavevectors": 2, "frequency_cm-1": 19, "speed_km_per_s": 3.5, "lifetime_ps": 140, "percent_of_heat": 2.5}, {"branch": 2, "at": "q = (0, 0, 1/5)", "equivalent_wavevectors": 2, "frequency_cm-1": 19, "speed_km_per_s": 3.5, "lifetime_ps": 140, "percent_of_heat": 2.5}, {"branch": 2, "at": "q = (1/13, 1/13, 1/5)", "equivalent_wavevectors": 8, "frequency_cm-1": 44, "speed_km_per_s": 3.8, "lifetime_ps": 31, "percent_of_heat": 2.4}], "heat_capacity_weighted_anharmonic_linewidth_percent_of_frequency": 3.0, "cubic_forces_at_classical_thermal_displacements_percent_of_harmonic": 13, "four_phonon_percent_of_heat_carrying_phonons_scattering": 10, "tunnelling_percent_of_conductivity": 6}, "structure": {"cell": {"a": 3.871, "c": 12.416}, "sites": [["Sr", "2a", 0, 0, 0], ["La", "2a", 0, 0, 0.2824], ["Cr", "2a", 0, 0, 0.6387], ["O", "2a", 0, 0, 0.4724], ["O", "2a", 0, 0, 0.804], ["O", "4b", 0, 0.5, 0.1458]], "relaxed_in": "r²SCAN+U (U = 1 eV on Cr)", "starting_structure": "a calculated one, made by putting other elements into a structure from the Materials Project or the Crystallography Open Database and relaxing it with the learned potential PET-OMat"}, "ground_state": {"method": "r²SCAN+U", "program": "dft", "energy_above_hull_meV_per_atom": 0, "magnetic_order": "antiferromagnetic"}, "notes_on_the_results": {"notes": ["The forces are those of the antiferromagnetic state that was calculated, at 0 K. Its spins then have less symmetry than the crystal, so the fit averages the force constants over their domains, and misses the harmonic forces by 0.9%. Heat that the spins carry is left out, and so is their scattering of phonons. That scattering would lower the lattice's part, above all where the spins are disordered. In our test at 300 K, MnF₂, MnO and MnTe, and NiO and Fe₂O₃ with a U, came out at 0.7 to 1.4 times their measured conductivities, but Cr₂O₃ at 3.4 times.", "The conductivity would be 12% higher without four-phonon scattering, and 1% lower in the relaxation-time approximation.", "Our own correction for the longest sound waves, which phono3py's mesh samples poorly, gives 13% of the conductivity.", "The grains' walls are taken to scatter every phonon. The conductivity in grains includes 0.36 W/(m K) of tunnelling, which was calculated again with the walls' scattering added to the modes' widths. The values by axis within one grain include tunnelling.", "Tunnelling isn't calculated again for the mean values without four-phonon scattering and with one isotope of each element, but is held at 0.36 W/(m K).", "By the fitted force constants, the lowest optical mode at Γ is 105 cm⁻¹, moving the atoms mostly perpendicular to c, with 51% of its kinetic energy on La and 40% on Sr; and the lowest mode of the waves that double the cell, at q = (1/2, 1/2, 0), is 55 cm⁻¹, moving the atoms mostly perpendicular to c, with 58% of its kinetic energy on O (31% on O2 and 16% on O3) and 38% on La. A mode can be low because its atoms are heavy, so these shares needn't show which atom is held most loosely.", "A separate calculation of its harmonic spectrum, by frozen waves, found no imaginary mode at its own wavevectors."]}, "run_times": {"this_property": ["Drawing of randomly displaced supercells: 2 s on 4 vCPUs (AMD EPYC).", "r²SCAN+U single point, 76 runs (spin-polarised): from 11 s (70 atoms, 2 k-points) to 48 s (70 atoms, 12 k-points) on 16 vCPUs (AMD EPYC), summing to 23 min.", "PBEsol+U single point, 2 runs (14 atoms, spin-polarised): 13 s (75 k-points) and 18 s (200 k-points) on 4 vCPUs (AMD EPYC).", "PBEsol+U relaxation (14 atoms, 75 k-points, spin-polarised, 6 steps): 12 s on 16 vCPUs (AMD EPYC).", "PBEsol+U single point with band energies (14 atoms, 200 k-points, bands at 63 k-points, spin-polarised): 16 s on 16 vCPUs (AMD EPYC).", "PBEsol+U single point with band energies (14 atoms, 200 k-points, bands at 9 k-points, spin-polarised): 25 s on 4 vCPUs (AMD EPYC).", "PBEsol+U DFPT permittivity and Born charges with their ground state (14 atoms, 96 k-points, further k-points of its own for the field's response, spin-polarised): 36 s on 16 vCPUs (AMD EPYC).", "phono3py and FourPhonon, phonon Boltzmann transport with three-phonon scattering and randomly sampled four-phonon processes, after a fit of force constants to given forces (7 atoms, 1,690 three-phonon q-points): 5.5 min on 16 vCPUs (AMD EPYC).", "Together these used 8.1 vCPU-hours."]}}